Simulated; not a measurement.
{"formula": "CsMnPuS3", "space_group": "Cmcm", "property": "band gap", "method": {"name": "HSE06, without phonons or spin–orbit coupling", "program": "dft", "known_error": "We have no test on such magnets, and in our tests on four magnetic dioxides of actinides HSE06 missed the measured gap by 0.3 eV on average."}, "notes": ["The least direct gap is taken within one spin.", "HSE06 can hold up moments and open a false gap in a compound that is really a metal, as many with one d electron or a mixed valence are.", "HSE06 with spin–orbit coupling isn't set up here for magnets.", "Spin–orbit coupling, which is left out, splits a partly filled f shell, and may change this gap markedly.", "Coordinates of k are in the reciprocal axes of the conventional cell.", "The remaining notes are on the crystal's structure and ground state.", "A partly filled 5f shell has several states in r²SCAN, and a calculation can end in one that is up to 0.1 eV per atom above the lowest, with another gap and another ranking of the magnetic orders.", "r²SCAN puts the filled 5f levels of plutonium too high and the empty ones too low, so the real gap may be much wider than r²SCAN's.", "The ground state's two gaps alone don't show whether spin–orbit coupling has inverted the bands.", "r²SCAN+rVV10 can choose the wrong magnetic order, or give one to a crystal that really has none."], "caution": "Some of these results are doubtful; see the notes after them.", "values": {"band_gap_eV": 1.71, "gap_type": "indirect", "valence_top_at": "Γ", "conduction_bottom_at": "zone-boundary point k = (0.5, 0.5, 0)", "least_direct_gap_eV": 2.35, "least_direct_gap_at": "zone-boundary point k = (0.5, 0.5, 0)", "band_gap_with_spin_orbit_eV": null}, "structure": {"cell": {"a": 4.14, "b": 15.112, "c": 10.758}, "sites": [["Cs", "4c", 0, 0.2619, 0.25], ["Mn", "4c", 0, 0.5388, 0.25], ["Pu", "4a", 0, 0, 0], ["S", "4c", 0, 0.9508, 0.25], ["S", "8f", 0, 0.3834, 0.5595]], "relaxed_in": "r²SCAN+rVV10", "starting_structure": "a calculated one from the Alexandria database"}, "ground_state": {"method": "r²SCAN+rVV10", "program": "dft", "energy_above_hull_meV_per_atom": 11, "band_gap_eV": 0.57, "band_gap_with_spin_orbit_eV": 0.32, "magnetic_order": "ferrimagnetic", "kind_of_order_is_decided_in_this_method": false}, "notes_on_the_results": {"notes": ["Both edges belong to the spin of the negative moments.", "HSE06's state is the lower of two that were found with the d or f orbitals filled differently, by 5 meV per atom.", "The remaining notes are on the crystal's structure and ground state.", "The ground state's moments on plutonium are the spins alone, without the orbital moments that spin–orbit coupling brings. The real moments on plutonium, and their order, may be quite different, or they may vanish.", "A run with spin–orbit coupling can settle in several states, so it was started both afresh and from the saved density of a run without the coupling. The start from the density gives the values with the coupling, since it ended 17 meV per Pu atom below the fresh start, which had a gap of 0.28 eV. These starts can't rule out a still lower state. Each run that read the density was on the DFT code, and its time includes a repeat of the run that saved it."]}, "run_times": {"this_property": ["HSE06 single point with band energies, 2 runs (12 atoms, 24 k-points, bands at 5 k-points, spin-polarised): 7.3 to 8.2 min each on 16 vCPUs (Intel Xeon).", "PBEsol+U single point, 2 runs (12 atoms, 10 k-points, spin-polarised): 18 to 38 s each on 4 vCPUs (Intel Xeon).", "PBEsol+U search for the lowest filling of the orbitals (12 atoms, 10 k-points, spin-polarised, light settings): 97 s on 4 vCPUs (Intel Xeon).", "Together these used 4.3 vCPU-hours."]}}